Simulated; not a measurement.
{"formula": "Ba2Zn6Si3", "space_group": "P-62m", "property": "Bader charges", "method": {"name": "r²SCAN, with Bader's analysis of the density", "program": "our DFT code", "known_error": "In our tests on over 100 crystals, our DFT code's and VASP's mean charges of an element differed by 0.01 e in the median, and by about 0.3 e at most, in perchlorates, where our DFT code's match a calculation with all the electrons."}, "notes": ["Sites are numbered by element in the order of the structure's list, and are given only where an element's atoms differ by 0.05 e or more.", "A Bader charge is not an oxidation state: in a salt it's usually smaller, and in an alloy it also counts how the atoms share the space.", "Our own script averages the atoms' charges, and gives any maximum of the density on a bond between two like atoms of a non-metal or metalloid to those atoms.", "Electrons between the atoms, as in an electride, count as an atom's unless the density has a maximum there."], "structure": {"cell": {"a": 7.846, "c": 4.283}, "sites": [["Ba", "2c", "1/3", "2/3", 0], ["Zn", "3f", 0.1844, 0, 0], ["Zn", "3g", 0.7057, 0, 0.5], ["Si", "3g", 0.3468, 0, 0.5]], "relaxed_in": "r²SCAN", "starting_structure": "a calculated one from the Open Quantum Materials Database"}, "values": {"mean_charges_e": {"Ba": 1.21, "Zn": 0.01, "Si": -0.83}, "charges_of_unlike_sites_e": {"Zn1": -0.05, "Zn2": 0.07}, "mean_basin_volumes_Å3": {"Ba": 25.4, "Zn": 17.6, "Si": 23.9}}, "ground_state": {"method": "r²SCAN", "program": "our DFT code", "energy_above_hull_meV_per_atom": 49, "magnetic_order": "none"}, "run_times": {"this_property": ["Our DFT code, r²SCAN single point with Bader charges (11 atoms, 588 k-points): 36 s on 4 vCPUs (AMD EPYC)."]}}